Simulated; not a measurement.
{"title": "Ti dissolved in ZrC", "series": ["Guests in ZrC, between the sites", "Guests in ZrC, on the Zr site", "Ti in conducting carbides, between the sites", "Ti in conducting carbides, on a metal's site"], "method": "Plane-wave PAW DFT in our DFT code, in a neutral periodic cell of the ideal crystal, of fixed size, at 0 K, with no zero-point energy or spin–orbit coupling. The learned potential PET-OMat-S 1.0 proposed starting structures, and gives none of the values. r²SCAN relaxed them with quicker settings: a 2×2×2 k-mesh, a smearing of 0.2 eV, coarser grids, larger cores for a host's late metals, and plane waves that fade out around 390 eV. r²SCAN's energies are single points at those structures, on a 5×5×5 mesh (interpolated from a coarser one) with that cutoff at 390 eV and a search for lower electronic and magnetic states, and are extrapolated from a smearing of 0.1 eV to none. PBEsol, RPBE and optB86b-vdW gave single points on the coarse mesh, with spin only where r²SCAN has moments and with those structures stretched to each one's own lattice, and take r²SCAN's correction for the mesh.", "definitions": "A solution energy is that of putting one guest atom in the crystal, and is positive where that costs energy. The guest comes from hexagonal close-packed Ti. A removed host atom goes to a reservoir at either of two limits. Each is where the host meets that pure element (hexagonal close-packed Zr; diamond) or, if that comes first, where the other element's vacancies cost nothing. Each method has its own limits, which are named as in r²SCAN. These are outer bounds, which ignore antisites, the host's other compounds and any that the guest would form. A relaxation volume is by how much the defect would swell a free crystal, from the cell's pressure. The strain energy is roughly what that swelling would take off the solution energy, and hasn't been taken off. A route's highest saddle includes the making of any vacancy, and so is its activation energy in equilibrium, along its easiest direction. Routes and sites that aren't listed aren't compared, and may be lower.", "known_errors": "These solution energies haven't been checked against measurements. Interstitials' barriers in compounds haven't been checked against measurements. In compounds, activation energies were on average 51% off the measured ones, and 9 of 10 were too high. That misses our mark for the values. In tests, a final mesh 1.6 times as dense moved 9 solution energies by 0.03 eV on average (0.9% of their size, and 0.06 eV at most). Cells of twice the size moved 15 solution energies by 0.05 eV on average (1.4% of their size, and 0.19 eV at most). VASP in our DFT code's place moved 9 solution energies by 0.01 eV on average (0.3% of their size, and 0.03 eV at most).", "doubts": ["Some of these results are doubtful; see the notes after them."], "host": {"name": "ZrC", "structure": "rock salt", "space_group": "Fm-3m (225)", "r²SCAN lattice constants, Å": [4.712, 4.712, 4.712], "r²SCAN bulk modulus, GPa": 230, "supercell": "128 sites, at least 13.33 Å from their images", "formation energy, eV per atom": {"r²SCAN": -1.06, "PBEsol": -0.93, "RPBE": -0.92, "optB86b-vdW": -0.99}, "r²SCAN mean Bader charges, e": {"Zr": 2.0, "C": -2.0}, "r²SCAN chemical potentials, in eV from the pure elements'": {"Zr-rich (where C vacancies cost nothing)": {"Zr": -0.98, "C": -1.14}, "C-rich": {"Zr": -2.13, "C": 0.0}}}, "sites": {"on the Zr site": {"solution energy, eV": {"against pure Zr": {"r²SCAN": 0.62, "PBEsol": 0.58, "RPBE": 0.59, "optB86b-vdW": 0.59}, "Zr-rich (where C vacancies cost nothing)": {"r²SCAN": -0.36, "PBEsol": -0.32, "RPBE": -0.38, "optB86b-vdW": -0.2}, "C-rich": {"r²SCAN": -1.51, "PBEsol": -1.29, "RPBE": -1.26, "optB86b-vdW": -1.39}}, "agreement": "r²SCAN, PBEsol, RPBE and optB86b-vdW put its value against pure Zr from 0.58 to 0.62 eV, a spread of 6% of r²SCAN's value.", "in r²SCAN": {"guest's nearest atoms' distances, Å": {"C": [2.3, 2.3, 2.3, 2.3, 2.3, 2.3]}, "guest's Bader charge, e": 1.8, "guest's Bader volume, Å³": 8.9, "guest's moment, μB": 0.0, "relaxation volume, Å³": -5.3, "those distances in the perfect crystal, Å": {"C": [2.36, 2.36, 2.36, 2.36, 2.36, 2.36]}, "guest's distance from the site, Å": 0.0, "largest move of a host atom, Å": 0.06, "strain energy of the fixed cell, eV": 0.01, "atoms around the guest (x y z from it, Å)": "C 0.00 -2.30 0.00; C -2.30 0.00 0.00; C 0.00 0.00 -2.30; C 0.00 0.00 2.30; C 2.30 0.00 0.00; C 0.00 2.30 0.00; Zr -2.34 -2.34 0.00; Zr 0.00 -2.34 -2.34; Zr -2.34 0.00 -2.34; Zr -2.34 0.00 2.34; Zr 0.00 -2.34 2.34; Zr 2.34 -2.34 0.00; Zr 2.34 0.00 2.34; Zr -2.34 2.34 0.00; Zr 0.00 2.34 2.34; Zr 0.00 2.34 -2.34; Zr 2.34 0.00 -2.34; Zr 2.34 2.34 0.00"}}, "added, as an interstitial": {"solution energy, eV": {"r²SCAN": 5.89, "PBEsol": 6.25, "RPBE": 6.11, "optB86b-vdW": 6.15}, "agreement": "r²SCAN, PBEsol, RPBE and optB86b-vdW put it from 5.89 to 6.25 eV, a spread of 6% of r²SCAN's value.", "in r²SCAN": {"form": "The guest lies off the sites, 2.03 Å from the nearest.", "guest's nearest atoms' distances, Å": {"C": [2.01, 2.01, 2.01, 2.01], "Zr": [2.43, 2.43, 2.43, 2.43]}, "guest's Bader charge, e": 1.27, "guest's Bader volume, Å³": 7.7, "guest's moment, μB": 0.0, "relaxation volume, Å³": 21.1, "atoms around the guest (x y z from it, Å)": "C 1.16 -1.16 1.16; C -1.16 1.16 1.16; C 1.16 1.16 -1.16; C -1.16 -1.16 -1.16; Zr -1.41 1.39 -1.41; Zr -1.41 -1.41 1.39; Zr 1.39 -1.41 -1.41; Zr 1.40 1.40 1.40", "strain energy of the fixed cell, eV": 0.19}}}, "compared": {"Zr-rich (where C vacancies cost nothing)": {"lowest of these sites": {"r²SCAN": "Zr site", "PBEsol": "Zr site", "RPBE": "Zr site", "optB86b-vdW": "Zr site"}, "each route's highest saddle over the guest on its lowest site, eV": {"as an interstitial": {"r²SCAN": 8.12, "PBEsol": 8.15, "RPBE": 8.1, "optB86b-vdW": 7.97}, "by Zr vacancies": {"r²SCAN": 11.45, "PBEsol": 11.51, "RPBE": 10.41, "optB86b-vdW": 11.66}}, "lowest of these routes": {"r²SCAN": "as an interstitial", "PBEsol": "as an interstitial", "RPBE": "as an interstitial", "optB86b-vdW": "as an interstitial"}}, "C-rich": {"lowest of these sites": {"r²SCAN": "Zr site", "PBEsol": "Zr site", "RPBE": "Zr site", "optB86b-vdW": "Zr site"}, "each route's highest saddle over the guest on its lowest site, eV": {"as an interstitial": {"r²SCAN": 9.27, "PBEsol": 9.12, "RPBE": 8.98, "optB86b-vdW": 9.16}, "by Zr vacancies": {"r²SCAN": 10.31, "PBEsol": 10.54, "RPBE": 9.53, "optB86b-vdW": 10.47}}, "lowest of these routes": {"r²SCAN": "as an interstitial", "PBEsol": "as an interstitial", "RPBE": "as an interstitial", "optB86b-vdW": "as an interstitial"}}}, "notes_on_the_results": {"doubts": ["The route by Zr vacancies has doubts, which its own record lists."]}, "run_times": ["r²SCAN relaxation of the perfect supercell, in our DFT code (128 atoms): 56 s on 16 vCPUs (AMD EPYC).", "r²SCAN single points at the full cutoff, on the fine mesh with a search for lower electronic states, and on the coarse mesh, in our DFT code (128 atoms): 667 s on 16 vCPUs (AMD EPYC).", "single points in PBEsol, RPBE, optB86b-vdW, in our DFT code (128 atoms): 83 s on 8 vCPUs (AMD EPYC).", "relaxations of a reference crystal or molecule in each functional, in our DFT code, 8 runs (2 to 8 atoms): 4 to 13 s each on 8 vCPUs (AMD EPYC).", "a search for single sites' forms with the learned potential PET-OMat-S 1.0, which only proposes structures (128 atoms): 103 s on 4 vCPUs (AMD EPYC).", "r²SCAN relaxations of one site, in our DFT code (128 atoms): 201 s on 8 vCPUs (AMD EPYC).", "r²SCAN single points at the full cutoff, on the fine mesh with a search for lower electronic states, and on the coarse mesh, in our DFT code, 3 runs (128 to 129 atoms): 26 to 49 s each on one H100.", "single points in PBEsol, RPBE, optB86b-vdW, in our DFT code, 2 runs (128 to 129 atoms): 18 to 42 s each on one H100.", "a search for forms and paths with the learned potential PET-OMat-S 1.0, which only proposes structures (129 atoms): 335 s on 8 vCPUs (Intel Xeon).", "a stretch of the search for the lowest path, which is many r²SCAN relaxations and elastic bands, in our DFT code (129 atoms): 96 s on one H100.", "single points in HSE06, in our DFT code (129 atoms): 64 s on one H100."]}